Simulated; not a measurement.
{"formula": "Ti5Al2C3", "space_group": "R-3m", "property": "surface energy and work function", "of": {"face": "(1 0 -1 1)", "terminations": ["Al, with Ti at 0.26 Å and Al at 0.51 Å beneath it as cut", "Ti, with Ti at 0.25 Å and C at 0.45 Å beneath it as cut"]}, "method": {"name": "r²SCAN on a slab", "program": "dft", "known_error": "In our r²SCAN tests, work functions were 0.2 eV too low on average and up to 0.7 (37 faces of 16 crystals), and five elements' mean surface energies within 21% of measurement; compounds' are untested."}, "notes": ["The surface stress is rough: in our test on one face of a metal, it went from 0.8 to 1.9 N/m with the mesh and the thickness.", "The cut breaks 30.2 Ti–Ti (2.89 to 3.06 Å), 14.1 Ti–C (2.07 to 2.19 Å), 12.1 Ti–Al (2.88 to 2.90 Å) and 8.1 Al–Al (3.06 Å) bonds per nm², for the two new faces together.", "The slab's two sides differ, so its energy and stress are their means, and any pair of numbers is in the order of the terminations.", "The slab is bare and stoichiometric. A learned potential (PET-OMat) chose its cut and starting positions, from which r²SCAN relaxed it, with its middle held. A reconstruction may have been missed, and no other thickness was tried."], "structure": {"cell": {"a": 3.064, "c": 48.531}, "sites": [["Ti", "3a", 0, 0, 0], ["Ti", "6c", 0, 0, 0.1903], ["Ti", "6c", 0, 0, 0.2845], ["Al", "6c", 0, 0, 0.0961], ["C", "3b", 0, 0, 0.5], ["C", "6c", 0, 0, 0.36]], "relaxed_in": "r²SCAN", "starting_structure": "a calculated one from the Materials Project", "slab": {"atoms": 40, "thickness_A": 10.6, "surface_cell": {"a": 3.06, "b": 16.27, "gamma": 95.4}}}, "values": {"mean_surface_energy_J_per_m2": 2.88, "work_function_eV": [4.08, 3.76], "mean_tensile_surface_stress_averaged_over_directions_N_per_m": 0.8, "outer_atoms_move_out_from_slab_middle_A": [{"Al": -0.33}, {"Ti": -0.24}]}, "ground_state": {"method": "r²SCAN", "program": "dft", "energy_above_hull_meV_per_atom": 0, "magnetic_order": "none"}, "notes_on_the_results": {"notes": ["Another cut of this face gives 2.98 J/m²."]}, "run_times": {"this_property": ["The learned potential PET-OMat, first guess at the structure, which DFT may not use (10 atoms): 7 s on 4 vCPUs (AMD EPYC).", "The learned potential PET-OMat, screening and relaxations of candidate slabs, 3 runs (at most 112 atoms): from 96 s (1 face) to 5.2 min (14 faces) on 16 vCPUs, summing to 8.6 min.", "r²SCAN relaxation in a fixed cell, 6 runs (cell with vacuum): from 9 s (10 atoms, 144 k-points, 4 steps) to 20 min (80 atoms, 18 k-points, 6 steps) on 16 vCPUs, summing to 47 min.", "r²SCAN single point, 2 runs (10 atoms, 324 k-points, cell with vacuum): 12 to 13 s each on 4 vCPUs (AMD EPYC).", "r²SCAN single point, 9 runs: from 11 s (10 atoms, 1,620 k-points) to 8.4 min (80 atoms, 36 k-points, cell with vacuum) on 16 vCPUs, summing to 20 min.", "Together these used 20 vCPU-hours.", "These runs were for 6 cuts of its faces together."]}}